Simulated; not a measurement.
{"formula": "HgNi2I6", "space_group": "P-31m", "property": "refractive index and optical absorption", "method": {"name": "r²SCAN+U+rVV10 by independent particles, moved to HSE06's gap, without excitons, local fields, phonons or spin–orbit coupling", "program": "dft", "known_error": "We have no test on magnets, and in our tests on 54 other crystals with direct gaps over 1.2 eV, it missed the refractive index measured below the gap by 3% on average."}, "notes": ["The onsets share the error of HSE06's gap. In our tests on 44 magnetic insulators of 3d metals, HSE06 missed the measured gap, mostly an edge of absorption, by 0.7 eV on average, and was usually too wide.", "The remaining notes are on the crystal's structure and ground state.", "In our tests on five chlorides and bromides, the gap in r²SCAN with a U was up to 1.5 eV too narrow.", "With spin–orbit coupling a gap in r²SCAN+U+rVV10 is usually too narrow, so it needn't be nearer the real one than the gap without.", "r²SCAN+U+rVV10 can choose the wrong magnetic order, or give one to a crystal that really has none."], "caution": "Some of these results are doubtful; see the notes after them.", "values": {"refractive_index_at_long_wavelengths": 2.45, "electronic_permittivity": 6.0, "refractive_index_at_589_nm": 2.71, "refractive_index_at_589_nm_by_polarisation": {"across c": 2.75, "along c": 2.61}, "birefringence_at_long_wavelengths": 0.105, "birefringence_at_589_nm": 0.139, "abbe_number": null, "onset_of_direct_absorption_at_1_per_μm_eV": 2.41, "onset_above_band_gap_eV": 0.19, "onset_of_direct_absorption_at_10_per_μm_eV": 2.86, "direct_absorption_at_589_nm_per_μm": 0, "efficiency_of_an_ideal_solar_cell_0.5_μm_thick_by_direct_absorption_percent": 12.7}, "structure": {"cell": {"a": 7.049, "c": 6.754}, "sites": [["Hg", "1a", 0, 0, 0], ["Ni", "2c", "1/3", "2/3", 0], ["I", "6k", 0.3567, 0, 0.238]], "relaxed_in": "r²SCAN+U+rVV10 (U = 2.4 eV on Ni)", "starting_structure": "a calculated one from the Alexandria database"}, "ground_state": {"method": "r²SCAN+U+rVV10", "program": "dft", "energy_above_hull_meV_per_atom": 31, "magnetic_order": "antiferromagnetic"}, "notes_on_the_results": {"notes": ["Every transition is moved up by 0.64 eV, which makes the least direct gap 2.33 eV, as in HSE06. The band gap in HSE06 is 2.23 eV, and without phonons nothing is absorbed between the two.", "The transition across r²SCAN+U+rVV10's least direct gap is forbidden or nearly so: its Kane energy 2|p|²/m is under 0.01 eV. The first transition at that point whose mean Kane energy is 1 eV or more lies 1.63 eV higher.", "Some polarisation reaches 1 per μm at 2.40 eV, and at 2.53 eV all of them do, a spread of 0.13 eV. By axis, it is first reached at 2.40 eV across c and 2.53 eV along c.", "Up to 9 eV, the mean ε₂, smoothed by 0.1 eV, has peaks of 5.7 at 3.2 eV, 5.3 at 4.4 eV and 8.0 at 6.7 eV.", "The mean index rises by 0.3821 from 656 to 486 nm, for an Abbe number of 4.5, which doesn't count, since the crystal absorbs at or near those wavelengths.", "Sunlight (AM1.5G) offers 10.2 mA/cm² above the band gap of 2.23 eV, of which a film 500 nm thick on a mirror, with no reflection at its front, absorbs 7.2 by direct transitions. With only the radiative loss of a perfect absorber with that gap, a film's efficiency would be 12.7%.", "In a magnet one shift for all transitions is crude, and those within an ion's own shell, which colour many such crystals, are missing. Local fields would lower the index and the absorption most for light polarised perpendicular to its layers. In our tests on four layered semiconductors, that index less the one within the layers was 0.2 to 0.6 too high, so a large birefringence may be half the real one, and a small one many times too small or of the wrong sign. If p, d or f levels of Hg and I form a band edge, spin–orbit coupling mixes them, which can brighten a weak or forbidden transition, though not one that parity forbids, and can shrink the spread between polarisations.", "Spin–orbit coupling, which is left out, narrows the band gap by an estimated 0.29 eV, and may move the onsets by as much. The absorption at 589 nm could then be much stronger.", "The remaining notes are on the crystal's structure and ground state.", "The ground state's band edges weren't searched for again with spin–orbit coupling, so its gap with that may be too wide."]}, "run_times": {"this_property": ["HSE06 single point with band energies (18 atoms, 18 k-points, bands at 8 k-points, spin-polarised): 1.9 min on 32 vCPUs (Intel Xeon).", "r²SCAN+U+rVV10 single point with independent-particle optics (18 atoms, 75 k-points, 279 bands, k·p interpolation between the k-points, spin-polarised): 51 s on 16 vCPUs (AMD EPYC).", "r²SCAN+U+rVV10 single point with independent-particle optics (18 atoms, 75 k-points, 1 k-point for the optics, 56 empty bands, spin-polarised): 42 s on 16 vCPUs (Intel Xeon).", "Together these used 87 vCPU-minutes."]}}